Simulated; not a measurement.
{"formula": "In5GaSn2", "space_group": "Pbam", "property": "optical response and colour of a metal", "method": {"name": "r²SCAN", "program": "dft", "known_error": "In our tests on 21 metals, its reflectance near 633 nm missed the measured one by 4 percentage points in the median, but by 19 to 28 in copper, TiN and AuAl₂, and in an earlier test by 38 in VN."}, "notes": ["The spectrum is that of independent particles, without local fields or spin–orbit coupling. The free electrons' damping isn't calculated, but taken as 0.1 eV. The transitions between bands are smeared by 0.1 eV, and their lifetimes, which would smooth peaks and dips, are left out.", "A reflectance is a flat surface's at normal incidence, and the colour is that of its mirror reflection in daylight. They and ε are means over polarisations. The film is free-standing and has that mean ε, and the sunlight is AM1.5G. The sphere is far smaller than the wavelength, and a value for a range is a mean over photon energy.", "The lowest plasmon is taken as the first energy at which ε₁ rises through zero with an ε₂ under 2, or under 5 if that zero is sharp. The strongest peak of energy loss can lie far higher. Over 8 eV ε₁ often grazes zero, so the plasmon can be many eV wide, and another zero could have counted. Its energy hasn't been tested against measurement.", "The remaining notes are on the crystal's structure and ground state.", "r²SCAN puts grey tin, the reference for Sn, about 0.1 eV per atom too far below white tin, the metal (against the real difference in Mehl et al., arXiv:2010.07168). So a metal's formation energy can be about 0.1 eV too high for each Sn atom, as our fit to measured intermetallics also finds, with a wide scatter. That changes its energy above the hull only where elemental Sn is a competing phase."], "structure": {"cell": {"a": 8.479, "b": 14.364, "c": 3.361}, "sites": [["In", "2a", 0, 0, 0], ["In", "4g", -0.0047, 0.2324, 0], ["In", "4h", 0.2205, 0.3798, 0.5], ["Ga", "2c", 0, 0.5, 0], ["Sn", "4h", 0.2255, 0.6162, 0.5]], "relaxed_in": "r²SCAN", "starting_structure": "a calculated one from the Alexandria database"}, "values": {"unscreened_plasma_energy_of_free_electrons_eV": 7.69, "least_unscreened_plasma_energy_over_polarisations_eV": 7.2, "polarisation_of_plasmon_and_onset": "along c", "lowest_plasmon_eV": 11.76, "interband_onset_eV": null, "reflectance_percent": {"450 nm": 90, "550 nm": 89, "633 nm": 88, "650 nm": 89}, "permittivity_at_633_nm": {"ε1": -42, "ε2": 19}, "interband_ε2": {"0.5 eV": 254, "0.75 eV": 112, "1 eV": 68, "1.25 eV": 45, "1.5 eV": 34, "2 eV": 18, "3 eV": 5.3, "5 eV": 1.1}, "plasmonic_quality_−ε1/ε2_at_633_nm": 2.2, "colour_CIELAB": {"L*": 96, "a*": 0, "b*": 0, "C*": 1}, "sunlight_absorbed_by_an_opaque_piece_percent": 10, "daylight_through_a_10_nm_film_percent": 12, "width_of_hyperbolic_range_eV": 0.0, "absorption_of_a_small_sphere_in_water_um2_per_um3": {"400 to 700 nm": 3.6, "700 to 1350 nm": 0.92}, "mean_interband_ε2_from_800_to_2500_nm": 87}, "ground_state": {"method": "r²SCAN", "program": "dft", "energy_above_hull_meV_per_atom": 94, "magnetic_order": "none"}, "notes_on_the_results": {"notes": ["The free electrons' plasma energy is 7.69 eV (7.2 along a, 7.4 along b and 8.4 along c). The plasmon is given for light polarised along c, where the crystal conducts best. With the transitions between bands, the lowest plasmon lies at 11.76 eV, where that polarisation's ε₁ rises through zero and ε₂, with the free electrons' part, is 0.08.", "For light polarised along c, the ε₂ of the transitions between bands is already over 1 at 0.3 eV, the lowest energy that is looked at, so no onset is given. But it falls under 1 higher up. Counting only energies below 5 eV, it stays there longest from 4.73 eV, and that stretch lasts up to 20 eV, as far as is looked. A clear window, in which it stays under 1 just above the plasmon, is looked for only where the plasmon lies under 5 eV.", "At 633 nm, depending on the polarisation, it reflects 86% along a, 87% along b and 92% along c, a contrast of 6 points.", "The absorption of a small sphere of it in water has no strong, clear peak between 0.5 and 5 eV, but rises to 57 μm² per μm³ by 5 eV. The sphere's plasmon needs ε₁ near −3.5 and a small ε₂."]}, "run_times": {"this_property": ["r²SCAN single point with independent-particle optics (16 atoms, 195 k-points, 224 bands, k·p interpolation between the k-points): 77 s on 16 vCPUs (AMD EPYC)."]}}